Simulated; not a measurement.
{"formula": "Tl2SeO4", "space_group": "Pnma", "property": "relaxed structure and ground state", "method": {"name": "HSEsol", "program": "dft", "in_general": "The crystal is relaxed with density functional theory in a plane-wave PAW code, using HSEsol, a hybrid of PBEsol with a quarter of exact exchange at short range, with spin. DFT starts from a learned potential's guess (PET-MAD or PET-OMat) where that lies near the starting structure, and from the starting structure too where the guess goes far. A few collinear magnetic orders are tried wherever a moment survives, and the relaxation keeps the starting symmetry unless such an order lowers it. All this is at 0 K, for perfectly ordered crystals, without zero-point energy, spin–orbit coupling, a Hubbard U or long-range dispersion forces. Here r²SCAN relaxes each crystal first and searches its magnetic orders. HSEsol then relaxes it again on a coarser k-mesh, and its energy is corrected to the usual mesh by the change that r²SCAN shows between the two. In HSE06, where we tested it, that leaves an error of about 2 meV per atom in an insulator, and up to 20 in a metal. Where both functionals give a crystal no moments and a gap of over 0.15 eV, and r²SCAN shows that the coarser mesh displaces its structure, that is corrected in the same way.", "caveats": ["Spin–orbit coupling, which is left out, may narrow this gap. In our tests on 202 insulators with thallium, pooled over methods from PBE and r²SCAN to hybrids and G₀W₀, it took 0.15 eV off the gap in the median, and up to 1.0.", "HSEsol keeps HSE06's screening length, which HSE06's authors chose partly by its agreement with 13 solids' measured band gaps, and this crystal may have been among them."]}, "values": {"volume_Å3_per_atom": 18.8, "density_g_per_cm3": 6.96, "formation_energy_eV_per_atom": -0.824, "band_gap_eV": 4.48, "least_direct_gap_eV": 4.56, "magnetic_order": "none"}, "structure": {"cell": {"a": 8.026, "b": 5.787, "c": 11.332}, "sites": [["Tl", "4c", 0.0171, 0.25, 0.2308], ["Tl", "4c", 0.3186, 0.25, 0.9215], ["Se", "4c", 0.3036, 0.25, 0.5705], ["O", "4c", 0.2783, 0.25, 0.4268], ["O", "4c", 0.4999, 0.25, 0.6075], ["O", "8d", 0.215, 0.0158, 0.6219]], "relaxed_in": "HSEsol", "starting_structure": "a measured one from the Crystallography Open Database", "before_relaxation": {"space_group": "Pnma", "cell": {"a": 7.938, "b": 6.084, "c": 10.965}, "sites": [["Tl", "4c", 0.0017, 0.25, 0.2162], ["Tl", "4c", 0.3283, 0.25, 0.9164], ["Se", "4c", 0.2915, 0.25, 0.5784], ["O", "4c", 0.218, 0.25, 0.4399], ["O", "4c", 0.495, 0.25, 0.5768], ["O", "8d", 0.2202, 0.032, 0.6448]]}}, "measured": ["Measured at 30 K: a = 7.938 Å, b = 6.084 Å and c = 10.965 Å (Journal of Solid State Chemistry 177, 1127, 2004; COD 1533173). The relaxed volume is 0.6% smaller. In the measured cell, the relaxed fractional coordinates put the farthest atom 0.50 Å from its measured place."], "notes_on_the_results": {"notes": ["Relaxed Tl₂SeO₄: space group Pnma, 28 atoms in the primitive cell, 18.80 Å³ per atom, 6.96 g/cm³", "Neighbours: Tl1 has 6 O at 2.62 to 3.05 Å [2 more O at 3.22 Å]. Tl2 has 5 O (1 at 2.58, 2 at 2.76 and 2 at 3.00 Å) [2 more O at 3.49 Å]. Se has 4 O (1 at 1.63 and 3 at 1.64 Å) [SeO₄ tetrahedron]. O1 has 1 Se at 1.64 Å and 4 Tl (1 at 2.62, 2 at 3.00 and 1 at 3.05 Å). O2 has 1 Se at 1.63 Å and 1 Tl at 2.58 Å (Se–O–Tl 158°). O3 has 1 Se at 1.64 Å and 3 Tl (1 at 2.76, 1 at 2.92 and 1 at 2.94 Å). The shortest Tl–Tl distance is 3.84 Å.", "DFT ends in this structure both from the starting structure and from a learned potential's guess. Those two relaxations were in r²SCAN, from whose result HSEsol went on.", "Formation energy: −0.824 eV per atom, from hcp Tl (space group P6_3/mmc), trigonal Se (space group P3_121) and O₂ molecules.", "Magnetism: no moments.", "r²SCAN had relaxed the crystal to 18.91 Å³ per atom.", "Band gap (HSEsol): 4.48 eV, indirect, from a point near k = (0.33, 0, 0) to a point near k = (0.5, 0.28, 0). The least direct gap is 4.56 eV, at a point near k = (0.4, 0.24, 0). Spin–orbit coupling, which is left out, may narrow this gap. In our tests on 202 insulators with thallium, pooled over methods from PBE and r²SCAN to hybrids and G₀W₀, it took 0.15 eV off the gap in the median, and up to 1.0. On this structure r²SCAN's gap is 3.86 eV, and its least direct gap is 3.93 eV. Here k is in the reciprocal axes of the conventional cell."]}, "run_times": {"this_calculation": ["The learned potential PET-MAD, first guess at the structure, which DFT may not use (28 atoms): 12 s on 4 vCPUs (AMD EPYC).", "r²SCAN single point, 3 runs (28 atoms): from 17 s (8 k-points) to 43 s (24 k-points, spin-polarised) on 4 vCPUs, summing to 1.7 min.", "r²SCAN single point (28 atoms, 80 k-points): 12 s on 16 vCPUs (Intel Xeon).", "r²SCAN relaxation, 4 runs (28 atoms): from 9 s (12 k-points, 3 steps) to 30 s (16 k-points, 9 steps) on 16 vCPUs (AMD EPYC), summing to 77 s.", "HSEsol relaxation (28 atoms, 8 k-points, 11 steps): 8.0 min on 16 vCPUs (AMD EPYC).", "r²SCAN single point with band energies, 4 runs (28 atoms, 16 k-points): from 6 s (bands at 17 k-points) to 17 s (bands at 23 k-points) on 16 vCPUs, summing to 50 s.", "HSEsol single point with band energies (28 atoms, 18 k-points, bands at 2 k-points): 2.9 min on 16 vCPUs (Intel Xeon).", "Together these used 3.6 vCPU-hours."]}}